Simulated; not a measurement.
{"formula": "PrCoSi", "space_group": "P4/nmm", "property": "magnetic moments under pressure", "method": {"name": "r²SCAN, from cells of slightly less and more volume with the shape and atoms relaxed, at 0 K", "program": "our DFT code", "known_error": "In our tests of r²SCAN on three strongly magnetic metals, the net moment's fall with pressure was within 12% of the measured one in two of them, but three times too small in YFe₂, and in 29 crystals whose d ln m/d ln V was 1 or more, another meta-GGA found no magnetic order in half, and typically differed by a factor of two in the rest; none of those tests used our PAW files with 4f in the core."}, "notes": ["The remaining notes are on the crystal's structure and ground state.", "Pr is calculated as trivalent, with its 4f electrons held in the core, so their moment and levels are left out. Its PAW file is pslibrary's, regenerated with an added f projector that was set by agreement with VASP.", "r²SCAN can give a metal moments that are too large, or that the real one lacks, and can choose the wrong order."], "caution": "The crystal's structure or ground state is in some doubt; see the notes after the results.", "structure": {"origin_choice": 2, "cell": {"a": 4.035, "c": 7.185}, "sites": [["Pr", "2c", 0.25, 0.25, 0.3088], ["Co", "2a", 0.75, 0.25, 0], ["Si", "2c", 0.25, 0.25, 0.838]], "relaxed_in": "r²SCAN", "starting_structure": "a calculated one from the Materials Project"}, "values": {"log_moment_slope_with_log_volume": 0.05, "hydrostatic_bulk_modulus_GPa": null}, "ground_state": {"method": "r²SCAN", "program": "our DFT code", "energy_above_hull_meV_per_atom": 0, "magnetic_order_without_4f_moments": "antiferromagnetic"}, "notes_on_the_results": {"notes": ["With 2% less and more volume (steps of 0.02 in ln V), and the shape and atoms relaxed, in the same magnetic order, the pressure changes by +1.20 and −0.95 GPa, which is a bulk modulus of 53.6 GPa. Each 1% of volume changes a by 0.07% and c by 0.85%. Since layers, chains and molecules are too easily squeezed without dispersion forces, that modulus can't be trusted, and nor can a slope per GPa, so neither counts as a result.", "The integral of the spin density's size, which is 0.34 μB per atom, changes by +0.06% when squeezed and by +0.27% when stretched, so d ln m/d ln V is 0.05.", "The remaining notes are on the crystal's structure and ground state.", "Learned potentials relaxed some other structures of this formula and put them higher, and DFT didn't calculate them, so one may still be lower.", "In its magnetic order, a distortion strains the crystal by up to 0.9%, which is averaged out in the structure that is given."]}, "run_times": {"this_property": ["Our DFT code, r²SCAN relaxation in a fixed cell, 8 runs (12 atoms, 360 k-points, spin-polarised): from 28 s (2 steps) to 52 s (4 steps) on 16 vCPUs (AMD EPYC), summing to 5.3 min."]}}